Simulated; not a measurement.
{"formula": "CaSiO3", "space_group": "P2_1/c", "property": "surface energy and band edges", "of": {"face": "(1 0 -2)", "termination": "O (out of Ca2O), with 2 Ca (out of Ca2O) at 0.72 Å and O at 1.10 Å beneath it as cut"}, "method": {"name": "r²SCAN on a slab, with HSE06 for the band edges that are marked so", "program": "dft", "known_error": "In our tests on ten faces, ionisation energies were on average 0.4 eV off in HSE06 and 0.8 in r²SCAN, and up to 1.1 and 1.7 too low (MgO), and seven faces' affinities 0.3 and 0.4 eV off on average, and up to 0.9 and 1.2; the surface energy is untested."}, "notes": ["The band edges are the crystal's own, and leave out the face's states in the gap.", "The cut isn't flat, but goes round some atoms.", "The cut breaks 13.7 Ca–O (2.31 to 2.54 Å) bonds per nm², for the two new faces together.", "The slab is bare and stoichiometric. A learned potential (PET-OMat) chose its cut and starting positions, from which r²SCAN relaxed it, with its middle held. A reconstruction may have been missed.", "The remaining notes are on the crystal's structure and ground state.", "The gap in r²SCAN is typically 20 to 30% too narrow, by our tests."], "caution": "Some of these results are doubtful; see the notes after them.", "values": {"surface_energy_J_per_m2": 0.91, "ionisation_energy_eV": 6.06, "electron_affinity_eV": 0.45, "ionisation_energy_hse06_eV": 6.84, "electron_affinity_hse06_eV": 0.13, "gap_at_face_eV": 4.41, "filled_surface_states_above_valence_top_eV": 0.31, "empty_surface_states_below_conduction_bottom_eV": 0.88, "tensile_surface_stress_averaged_over_directions_N_per_m": -1.0, "outer_atoms_move_out_from_slab_middle_A": {"O": -0.12}}, "structure": {"cell": {"a": 7.075, "b": 7.32, "c": 15.417, "beta": 95.51}, "sites": [["Ca", "4e", 0.0289, 0.1246, 0.2527], ["Ca", "4e", 0.2601, 0.6266, 0.5998], ["Ca", "4e", 0.2632, 0.1218, 0.602], ["Si", "4e", 0.2306, 0.1584, 0.9075], ["Si", "4e", 0.2306, 0.5924, 0.9076], ["Si", "4e", 0.4434, 0.6238, 0.3015], ["O", "4e", 0.0346, 0.6392, 0.8494], ["O", "4e", 0.0358, 0.1124, 0.8479], ["O", "4e", 0.2337, 0.1223, 0.0092], ["O", "4e", 0.2369, 0.6278, 0.0099], ["O", "4e", 0.2725, 0.1242, 0.39], ["O", "4e", 0.2997, 0.6238, 0.2144], ["O", "4e", 0.3299, 0.1253, 0.201], ["O", "4e", 0.4063, 0.6967, 0.8644], ["O", "4e", 0.4076, 0.0556, 0.8642]], "relaxed_in": "r²SCAN", "starting_structure": "a measured one from the Crystallography Open Database", "slab": {"atoms": 180, "thickness_A": 16.4, "surface_cell": {"a": 7.32, "b": 19.9, "gamma": 90.0}}}, "ground_state": {"method": "r²SCAN", "program": "dft", "energy_above_hull_meV_per_atom": 0, "magnetic_order": "none"}, "notes_on_the_results": {"notes": ["The lowest of the face's empty states lies only 1.33 eV under the vacuum level, and so may reach well outside the face."]}, "run_times": {"this_property": ["The learned potential PET-OMat, first guess at the structure, which DFT may not use (60 atoms): 17 s on 4 vCPUs (Intel Xeon).", "The learned potential PET-OMat, screening and relaxations of candidate slabs, 4 runs: from 5.5 min (at most 128 atoms, 1 face) to 18 min (at most 200 atoms, 4 faces) on 16 vCPUs, summing to 41 min.", "r²SCAN relaxation in a fixed cell, 6 runs (cell with vacuum): from 22 s (60 atoms, 9 k-points, 5 steps) to 2.5 min (180 atoms, 6 k-points, 7 steps) on 16 vCPUs (AMD EPYC), summing to 7.7 min.", "r²SCAN single point, 11 runs: from 11 s (60 atoms, 18 k-points) to 1.9 min (180 atoms, 6 k-points, cell with vacuum) on 16 vCPUs (AMD EPYC), summing to 8.0 min.", "r²SCAN single point (60 atoms, 4 k-points, cell with vacuum): 26 s on 4 vCPUs (AMD EPYC).", "r²SCAN single point with band energies, 5 runs: from 10 s (60 atoms, 8 k-points, bands at 1 k-point) to 4.3 min (180 atoms, 6 k-points, bands at 14 k-points, cell with vacuum) on 16 vCPUs (AMD EPYC), summing to 11 min.", "HSE06 single point with band energies (60 atoms, 8 k-points, bands at 1 k-point): 35 s on 32 vCPUs (AMD EPYC).", "HSE06 single point, 3 runs (cell with vacuum): from 53 s (60 atoms, 4 k-points) to 8.2 min (120 atoms, 2 k-points) on 16 vCPUs, summing to 12 min.", "Together these used 21 vCPU-hours.", "These runs were for 3 cuts of its faces together."]}}